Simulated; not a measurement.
{"formula": "SrN2", "space_group": "I4/mmm", "property": "optical response and colour of a metal", "method": {"name": "r²SCAN", "program": "dft", "known_error": "In our tests on 21 metals, its reflectance near 633 nm missed the measured one by 4 percentage points in the median, but by 19 to 28 in copper, TiN and AuAl₂, and in an earlier test by 38 in VN."}, "notes": ["The spectrum is that of independent particles, without local fields or spin–orbit coupling. The free electrons' damping isn't calculated, but taken as 0.1 eV. The transitions between bands are smeared by 0.1 eV, and their lifetimes, which would smooth peaks and dips, are left out.", "A reflectance is a flat surface's at normal incidence, and the colour is that of its mirror reflection in daylight. They and ε are means over polarisations. The film is free-standing and has that mean ε, and the sunlight is AM1.5G. The sphere is far smaller than the wavelength, and a value for a range is a mean over photon energy. The dip is the lowest clear local minimum from 390 to 750 nm, and its place is only rough.", "These are the figures of the magnetic order that is given, and can change much with that order. The plasma energy and colour can be far off if the moments are false.", "The remaining notes are on the crystal's structure and ground state.", "The measured crystal that matches it was made under high pressure, and may be only metastable at normal pressure.", "r²SCAN makes azides too stable beside N₂. So an azide can seem stable though the real one would release energy by giving off N₂."], "caution": "Some of these results are doubtful; see the notes after them.", "values": {"unscreened_plasma_energy_of_free_electrons_eV": null, "polarisation_of_plasmon_and_onset": "none, as they are those of the mean ε", "lowest_plasmon_eV": null, "interband_onset_eV": 0.69, "reflectance_percent": {"450 nm": 54, "550 nm": 42, "633 nm": 59, "650 nm": 59}, "permittivity_at_633_nm": {"ε1": -8.7, "ε2": 10}, "dip_in_reflectance": {"wavelength_nm": 540, "reflectance_percent": 41}, "interband_ε2": {"0.5 eV": 0.0, "0.75 eV": 2.4, "1 eV": 8.4, "1.25 eV": 13, "1.5 eV": 28, "2 eV": 9.1, "3 eV": 0.83, "5 eV": 1.2}, "plasmonic_quality_−ε1/ε2_at_633_nm": 0.83, "colour_CIELAB": {"L*": 76, "a*": 10, "b*": -4, "C*": 11}, "sunlight_absorbed_by_an_opaque_piece_percent": 52, "daylight_through_a_10_nm_film_percent": 52, "width_of_hyperbolic_range_eV": 0.49, "absorption_of_a_small_sphere_in_water_um2_per_um3": {"400 to 700 nm": 50, "700 to 1350 nm": 4.8}, "mean_interband_ε2_from_800_to_2500_nm": 10}, "structure": {"cell": {"a": 3.832, "c": 6.302}, "sites": [["Sr", "2a", 0, 0, 0], ["N", "4e", 0, 0, 0.4001]], "relaxed_in": "r²SCAN", "starting_structure": "a measured one from the Crystallography Open Database"}, "ground_state": {"method": "r²SCAN", "program": "dft", "energy_above_hull_meV_per_atom": 0, "magnetic_order": "antiferromagnetic"}, "notes_on_the_results": {"notes": ["In this method it is a semimetal, whose few free carriers depend on how the Fermi level is smeared. Their plasma energy comes out under 0.1 eV, which is too rough to count as a value, and the plasmon gets none either.", "Up to 8 eV, the mean ε₂ of the transitions between bands has local peaks of 30 at 1.6 eV and 4.5 at 7.4 eV. It first reaches 1 at 0.69 eV.", "At 633 nm, by axis, ε is −3.5 + 7.0i across c and −19 + 17i along c. Depending on the polarisation, it reflects 50% across c and 76% along c, a contrast of 25 points by the unrounded values.", "Between 0.5 and 5 eV, a small sphere of it in water absorbs with its most prominent peak at 3.06 eV, where its cross-section for each volume is 157 μm² per μm³ and ε is −3.4 + 0.73i for the polarisation that absorbs most. The sphere's plasmon needs ε₁ near −3.5 and a small ε₂.", "From 3.20 eV to 3.69 eV the crystal is hyperbolic: ε₁ is negative for one polarisation and positive for another, and in both larger in size than ε₂. The loss matters least at 3.45 eV, where ε is 1.2 + 0.22i across c and −1.1 + 0.22i along c. Its lower end is set by the positive ε₁, where ε is 0.42 + 0.45i across c. Its upper end is set by the negative ε₁, where ε is −0.11 + 0.12i along c.", "The remaining notes are on the crystal's structure and ground state.", "Only some starts reach its moments, and DFT often gives such a metal moments that the real one lacks, so this one's may not be real.", "The ground state's bands, in r²SCAN, touch or overlap only slightly, and that functional can close a real gap."]}, "run_times": {"this_property": ["r²SCAN single point with independent-particle optics (6 atoms, 968 k-points, 39 empty bands, spin-polarised): 4.9 min on 4 vCPUs (Intel Xeon)."]}}